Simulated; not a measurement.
{"formula": "Li4ZrS4", "space_group": "C2/m", "property": "orbital make-up of the electronic states", "method": {"name": "r²SCAN, with Löwdin's projections of the states", "program": "our DFT code", "known_error": "In our tests on 61 crystals, our DFT code and VASP agreed within 0.05 eV on a centre and 1 point on a share nine times in ten, but another choice of orbitals often changes a share by 10 to 60% of itself, and typically moves a centre by 0.1 eV, or by 0.3 for an early metal's d and 0.7 for a metal's p."}, "notes": ["Our DFT code projects the states on free atoms' orbitals, made orthogonal by Löwdin's method, and our own script averages over energy, so counts and shares are approximate.", "A shell's centre is the mean energy of the middle 80% of its filled states, over all its element's atoms, and its marks are the means around their 10% and 90% points. Its count includes its share of the bonds, so a formally empty shell has one too.", "Energies are from the valence-band top, and states are counted down to −17 eV. A shell may have gaps between its marks, so its centre is a mean and needn't be a level. Weight in a distant band can pull a mark far out, and the centre too.", "The shares of the highest filled and the lowest empty state are means over any states that are degenerate with them. Those within 0.3 eV can differ, since a flatter band nearby can outweigh that state.", "The rest of the states lies in shells that aren't named, such as most elements' outer s, or in no orbital, as between the atoms. Most metals' empty p shells aren't projected on, so their neighbours' counts and shares take in part of that weight.", "The remaining notes are on the crystal's structure and ground state.", "The gap in r²SCAN is typically 20 to 30% too narrow, by our tests."], "structure": {"cell": {"a": 12.435, "b": 3.734, "c": 9.197, "beta": 125.78}, "sites": [["Li", "4i", 0.2074, 0, 0.8168], ["Li", "4i", 0.35, 0, 0.6231], ["Zr", "2a", 0, 0, 0], ["S", "4i", 0.2299, 0, 0.2991], ["S", "4i", 0.4231, 0, 0.1169]], "relaxed_in": "r²SCAN", "starting_structure": "a calculated one from the Alexandria database"}, "values": {"filled_shells": {"Zr 4d": {"electrons_per_atom": 2.6, "centre_eV": null, "lower_mark_eV": null, "upper_mark_eV": -1.5}, "S 3p": {"electrons_per_atom": 5.1, "centre_eV": -1.96, "lower_mark_eV": -3.4, "upper_mark_eV": -0.6}}, "shares_within_0.3_eV_of_the_valence_band_top_percent": {"S 3p": 97, "Zr 4d": 1, "the rest": 2}, "shares_within_0.3_eV_of_the_conduction_band_bottom_percent": {"Zr 4d": 77, "S 3p": 15, "the rest": 8}, "shares_of_the_highest_filled_state_percent": {"S 3p": 99, "the rest": 1}, "shares_of_the_lowest_empty_state_percent": {"Zr 4d": 79, "S 3p": 12, "the rest": 9}}, "ground_state": {"method": "r²SCAN", "program": "our DFT code", "energy_above_hull_meV_per_atom": 39, "magnetic_order": "none"}, "notes_on_the_results": {"notes": ["Part of Zr 4d lies far down, among the s bands, which pull its lower mark down to −9.6 eV, and can pull its centre too, which comes out at −3.26 eV, so neither is given as a value."]}, "run_times": {"this_property": ["Our DFT code, r²SCAN single point with density of states (9 atoms, 7×7×7 k-mesh, 16×16×16 k-mesh for the density of states): 50 s on 16 vCPUs (Intel Xeon)."]}}